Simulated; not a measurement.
{"formula": "CaRhN", "space_group": "P4/mmm", "property": "orbital make-up of the electronic states", "method": {"name": "r²SCAN, with Löwdin's projections of the states", "program": "our DFT code", "known_error": "In our tests on 61 crystals, our DFT code and VASP agreed within 0.05 eV on a centre and 1 point on a share nine times in ten, but another choice of orbitals often changes a share by 10 to 60% of itself, and typically moves a centre by 0.1 eV, or by 0.3 for an early metal's d and 0.7 for a metal's p."}, "notes": ["Our DFT code projects the states on free atoms' orbitals, made orthogonal by Löwdin's method, and our own script averages over energy, so counts and shares are approximate.", "A shell's centre is the mean energy of the middle 80% of its filled states, over all its element's atoms, and its marks are the means around their 10% and 90% points. Its count includes its share of the bonds, so a formally empty shell has one too.", "What a shell has below the lowest energy that is counted, as in the 2s bands of N, O and F, is left out, so its count can be short.", "Energies are from the Fermi level, and states are counted down to −12 eV. A shell may have gaps between its marks, so its centre is a mean and needn't be a level. Weight in a distant band can pull a mark far out, and the centre too.", "Densities of states are of both spins, and are converged to about 5%, except beside narrow peaks and in dips. Those at the Fermi level are averaged over about 0.1 eV, so beside a steep edge they take in its tail.", "The rest of the states lies in shells that aren't named, such as most elements' outer s, or in no orbital, as between the atoms. Most metals' empty p shells aren't projected on, so their neighbours' counts and shares take in part of that weight.", "The empty d shell of Ca is projected on for the shares, and not for the counts.", "The d shell of Ca is wide enough to take in part of the neighbours' states, so its weight at the Fermi level can be too high."], "structure": {"cell": {"a": 3.59, "c": 3.746}, "sites": [["Ca", "1a", 0, 0, 0], ["Rh", "1d", 0.5, 0.5, 0.5], ["N", "1c", 0.5, 0.5, 0]], "relaxed_in": "r²SCAN", "starting_structure": "a calculated one from the Alexandria database"}, "values": {"filled_shells": {"Rh 4d": {"electrons_per_atom": 8.0, "centre_eV": -2.51, "lower_mark_eV": -5.5, "upper_mark_eV": -0.8}, "N 2p": {"electrons_per_atom": 4.3, "centre_eV": -4.36, "lower_mark_eV": -6.5, "upper_mark_eV": -1.5}}, "states_at_the_fermi_level_per_eV_per_atom": 0.39, "mean_states_per_eV_per_atom_in_ranges_from_the_fermi_level": {"−1.5 to 0 eV": 0.58, "−0.3 to 0 eV": 0.49, "0 to 0.3 eV": 0.35, "0 to 1.5 eV": 0.39}, "shares_at_the_fermi_level_percent": {"Rh 4d": 53, "N 2p": 25, "Ca 3d": 14, "the rest": 9}, "states_at_the_fermi_level_per_eV_per_atom_of_its_element": {"Ca 3d": 0.16, "Rh 4d": 0.62, "N 2p": 0.29}}, "ground_state": {"method": "r²SCAN", "program": "our DFT code", "energy_above_hull_meV_per_atom": 0, "magnetic_order": "none"}, "notes_on_the_results": {"notes": ["Within 1.5 eV of the Fermi level the density of states, per eV and atom and averaged over about 0.1 eV, is highest (1.03) at the lower end of that range. Within 1.5 eV of the Fermi level it is lowest (0.33) at +0.55 eV."]}, "run_times": {"this_property": ["Our DFT code, r²SCAN single point with density of states, 2 runs (3 atoms, 10×10×10 k-mesh, 18×18×18 k-mesh for the density of states): 13 to 14 s each on 4 vCPUs (AMD EPYC).", "Of these, the runs added for the analysis of the shells (methods run: r²SCAN) used 52 vCPU-seconds.", "Of these, the runs added for the analysis of the Fermi level (methods run: r²SCAN) used 56 vCPU-seconds.", "A calculation may also rest on runs that weren't added for it."]}}